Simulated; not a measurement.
{"formula": "Mg2ZnF6", "space_group": "Pnnm", "property": "relaxed structure and formation energy", "method": {"name": "r²SCAN", "program": "dft", "known_error": "On oxides and halides in our tests, it missed measured formation enthalpies by 0.07 eV per atom and volumes by 1% on average. Its competing phases and elements may have used any of our builds. Put on one zero, their energies agreed within 0.13 meV per atom in nine of ten, but about one magnetic run in fifty ended in another state."}, "notes": ["A learned potential took the relaxation's first steps, and DFT finished it. No distortion of lower symmetry was looked for, except any that an order of spins or orbitals brings, so the crystal may be unstable against one.", "The hull is built from a list of measured and predicted phases of these elements, in the same method. Most of those were relaxed by a learned potential and then loosely by DFT, which in a few left the potential's cell as it was.", "A label such as F1 counts that element's sites, in the structure's order.", "The formation energy is relative to hcp Mg, hcp Zn and F₂ molecules.", "Our list of phases has no other structure of this formula, so none was compared.", "The gap of a halide in r²SCAN is typically 25 to 35% too narrow, by our tests."], "values": {"formation_energy_eV_per_atom": -3.376, "energy_above_hull_meV_per_atom": 45, "cohesive_energy_eV_per_atom": 4.51, "band_gap_eV": 6.14, "gap_is_direct": false, "least_direct_gap_eV": 6.21, "density_g_per_cm3": 3.66, "volume_Å3_per_atom": 11.51, "magnetic_order": "none", "dimensions_of_bonding": 3, "is_polar": false, "nearest_neighbours_Å": {"Mg–F": 1.96, "Zn–F": 1.98}, "neighbours": {"Mg": "6 F (2 at 1.96, 2 at 2.02 and 2 at 2.03 Å) [MgF₆ octahedron, angles 77 to 101°]", "Zn": "6 F (2 at 1.98 and 4 at 2.05 Å) [ZnF₆ octahedron, angles 82 to 98°]", "F1": "1 Zn at 1.98 Å and 2 Mg at 2.03 Å", "F2": "2 Mg at 1.96 and 2.02 Å and 1 Zn at 2.05 Å"}, "shortest_distances_of_other_pairs_Å": {"Mg–Zn": 3.05, "Mg–Mg": 3.18}, "lowest_mixture_of_other_formulas": [{"formula": "MgF2", "space_group": "P4_2/mnm", "share_of_atoms": 0.667, "formation_energy_eV_per_atom": -3.835, "structure_is_from": "the Materials Project"}, {"formula": "ZnF2", "space_group": "P4_2/mnm", "share_of_atoms": 0.333, "formation_energy_eV_per_atom": -2.591, "structure_is_from": "the Materials Project"}], "energy_above_that_mixture_meV_per_atom": 45}, "structure": {"cell": {"a": 4.604, "b": 5.205, "c": 8.642}, "sites": [["Mg", "4e", 0, 0, 0.1838], ["Zn", "2c", 0, 0.5, 0], ["F", "4g", 0.2016, 0.1639, 0], ["F", "8h", 0.2352, 0.6731, 0.1721]], "relaxed_in": "r²SCAN", "before_relaxation": {"source": "a calculated one from the Alexandria database", "space_group": "Pnnm", "cell": {"a": 4.702, "b": 5.291, "c": 8.785}, "sites": [["Mg", "4e", 0, 0, 0.1847], ["Zn", "2c", 0, 0.5, 0], ["F", "4g", 0.1978, 0.1637, 0], ["F", "8h", 0.2345, 0.6735, 0.1731]]}}, "notes_on_the_results": {"notes": ["Through its 6 F, Mg shares edges with 1 Mg and 2 Zn, and corners with 4 Mg (Mg–F–Mg 134°) and 2 Zn. Through its 6 F, Zn shares edges with 4 Mg, and corners with 4 Mg.", "No moments survive from a start with parallel spins.", "The band gap is indirect, from the zone-boundary point k = (0.5, 0, 0.5) to Γ. The least direct gap lies at Γ. Here k is in the reciprocal axes of the conventional cell."]}, "run_times": {"relaxation_and_ground_state": ["The learned potential PET-MAD, first guess at the structure, which DFT may not use (18 atoms): 13 s on 4 vCPUs (AMD EPYC).", "r²SCAN single point, 2 runs (18 atoms): 12 s (180 k-points) and 16 s (48 k-points, spin-polarised) on 4 vCPUs (AMD EPYC).", "r²SCAN relaxation (18 atoms, 48 k-points, 5 steps): 17 s on 4 vCPUs (AMD EPYC).", "r²SCAN single point with band energies (18 atoms, 48 k-points, bands at 87 k-points): 10 s on 16 vCPUs (AMD EPYC).", "r²SCAN single point with band energies (18 atoms, 48 k-points, bands at 18 k-points): 17 s on 4 vCPUs (AMD EPYC).", "Together these used 7.7 vCPU-minutes."]}}